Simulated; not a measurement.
{"formula": "MnSnS3", "space_group": "Pnma", "property": "Bader charges", "method": {"name": "r²SCAN+rVV10, with Bader's analysis of the density", "program": "our DFT code", "known_error": "In our tests on over 100 crystals, our DFT code's and VASP's mean charges of an element differed by 0.01 e in the median, and by about 0.3 e at most, in perchlorates, where our DFT code's match a calculation with all the electrons."}, "notes": ["Sites are numbered by element in the order of the structure's list, and are given only where an element's atoms differ by 0.05 e or more.", "A Bader charge is not an oxidation state: in a salt it's usually smaller, and in an alloy it also counts how the atoms share the space.", "Our own script averages the atoms' charges, and gives any maximum of the density on a bond between two like atoms of a non-metal or metalloid to those atoms.", "Electrons between the atoms, as in an electride, count as an atom's unless the density has a maximum there.", "The values leave out spin–orbit coupling.", "The remaining notes are on the crystal's structure and ground state.", "Without a U, r²SCAN+rVV10 can turn an insulating sulfide or selenide with moments into a metal, as r²SCAN did GaV₄S₈ in our tests, though most such metals had no gap in HSE06 either.", "r²SCAN+rVV10 can give a metal moments that are too large, or that the real one lacks, and can choose the wrong order."], "structure": {"cell": {"a": 8.648, "b": 3.564, "c": 13.055}, "sites": [["Mn", "4c", 0.1574, 0.25, 0.0491], ["Sn", "4c", 0.0209, 0.25, 0.666], ["S", "4c", 0.0077, 0.25, 0.8978], ["S", "4c", 0.184, 0.25, 0.4891], ["S", "4c", 0.274, 0.25, 0.2107]], "relaxed_in": "r²SCAN+rVV10", "starting_structure": "a calculated one from the Open Quantum Materials Database"}, "values": {"mean_charges_e": {"Mn": 1.34, "Sn": 1.13, "S": -0.82}, "charges_of_unlike_sites_e": {"S1": -0.75, "S2": -0.85, "S3": -0.87}, "mean_basin_volumes_Å3": {"Mn": 9.3, "Sn": 21.2, "S": 23.3}}, "ground_state": {"method": "r²SCAN+rVV10", "program": "our DFT code", "energy_above_hull_meV_per_atom": 93, "magnetic_order": "ferromagnetic"}, "run_times": {"this_property": ["Our DFT code, r²SCAN+rVV10 single point with Bader charges (20 atoms, 224 k-points, spin-polarised): 86 s on 16 vCPUs (AMD EPYC)."]}}